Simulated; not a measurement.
{"formula": "C16H14F6N4O6S2Te2", "space_group": "P-1", "property": "band gap", "method": {"name": "HSE06, without phonons or spin–orbit coupling, but for the values that name the coupling", "program": "dft", "known_error": ""}, "notes": ["The change that spin–orbit coupling makes to the gap is from HSE06 made self-consistent with it.", "Coordinates of k are in the reciprocal axes of the conventional cell."], "values": {"band_gap_eV": 2.0, "gap_type": "indirect", "valence_top_at": "zone-boundary point k = (0, 0.5, 0)", "conduction_bottom_at": "Γ", "least_direct_gap_eV": 2.08, "least_direct_gap_at": "zone-boundary point k = (0.5, 0, 0)", "band_gap_with_spin_orbit_eV": 2.0, "least_direct_gap_with_spin_orbit_eV": 2.08}, "structure": {"cell": {"a": 6.647, "b": 7.967, "c": 11.062, "alpha": 101.56, "beta": 94.44, "gamma": 107.35}, "sites": [["C", "2i", -0.0018, 0.2099, 0.1968], ["C", "2i", 0.0469, 0.0809, 0.2547], ["C", "2i", 0.1001, 0.2556, 0.0908], ["C", "2i", 0.1902, 0.0017, 0.2096], ["C", "2i", 0.2428, 0.7278, 0.6603], ["C", "2i", 0.2464, 0.1674, 0.0457], ["C", "2i", 0.2899, 0.0454, 0.1054], ["C", "2i", 0.3186, 0.2289, 0.5604], ["H", "2i", 0.0294, 0.9535, 0.6669], ["H", "2i", 0.1234, 0.6902, 0.5775], ["H", "2i", 0.3387, 0.8698, 0.674], ["H", "2i", 0.2297, 0.9036, 0.2537], ["H", "2i", 0.3198, 0.199, 0.9653], ["H", "2i", 0.4024, 0.9773, 0.0745], ["H", "2i", 0.3451, 0.6443, 0.6478], ["O", "2i", 0.2806, 0.6759, 0.3447], ["O", "2i", 0.448, 0.2, 0.7811], ["O", "2i", 0.5023, 0.5025, 0.746], ["N", "2i", 0.05, 0.3789, 0.0428], ["N", "2i", 0.1376, 0.7029, 0.7692], ["Te", "2i", 0.1627, 0.5217, 0.879], ["S", "2i", 0.4787, 0.6767, 0.2989], ["F", "2i", 0.1249, 0.2263, 0.5896], ["F", "2i", 0.3074, 0.0591, 0.5078], ["F", "2i", 0.3629, 0.3288, 0.4766]], "relaxed_in": "r²SCAN+rVV10", "starting_structure": "a measured one from the Crystallography Open Database"}, "ground_state": {"method": "r²SCAN+rVV10", "program": "dft", "energy_above_hull_meV_per_atom": 320, "band_gap_eV": 1.48, "band_gap_with_spin_orbit_eV": 1.47, "magnetic_order": "none"}, "notes_on_the_results": {"notes": ["The remaining notes are on the crystal's structure and ground state.", "Its volume ends 8% smaller than in the measured structure from which it began. The calculation leaves out thermal and zero-point expansion."]}, "run_times": {"this_property": ["HSE06 single point with band energies (50 atoms, 30 k-points, bands at 8 k-points): 68 s on 32 vCPUs (Intel Xeon).", "HSE06 single point (50 atoms, 8 k-points): 14 s on 16 vCPUs (AMD EPYC).", "HSE06+SOC single point (50 atoms, 8 k-points): 3.0 min on 16 vCPUs (Intel Xeon).", "Together these used 88 vCPU-minutes."]}}